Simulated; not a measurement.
{"material": "CdSe₀.₂₅Te₀.₇₅/InAs₀.₁₈₇₅Sb₀.₈₁₂₅ on CdSe₀.₂₅Te₀.₇₅(110)", "family": "junctions between semiconductors of different families", "design": {"substrate": "CdSe0.25Te0.75", "face": "110", "first": "CdSe0.25Te0.75", "second": "InAs0.1875Sb0.8125"}, "junction": "CdSe₀.₂₅Te₀.₇₅/InAs₀.₁₈₇₅Sb₀.₈₁₂₅ on CdSe₀.₂₅Te₀.₇₅(110)", "substrate": "CdSe0.25Te0.75", "face": "110", "method": "VASP. Each layer is strained to the substrate's lattice and relaxed in r²SCAN+rVV10. Its band edges are HSE06's, plus the shift that spin–orbit coupling gives the valence edge in r²SCAN. A superlattice of the two, relaxed in r²SCAN, lines them up. An alloy's conduction edge is the centre of its lowest unfolded valley. Its valence edge comes from the centre of its cell's three top levels, split again by the standard three-band formula, with its parents' calculated splitting under this strain and the cell's own strength of spin–orbit coupling.", "check_against_measurements": {"summary": "Against 14 measured junctions between families, the barrier for holes missed by 0.38 eV on average and by up to 0.75. Ten have germanium or its tin alloy as one side, six of them from one laboratory, and all ten steps came out too large in size. Only two join a III–V to a II–VI, and both came out about 0.2 eV too small. The other two, with silicon and copper chloride, came out 0.6 eV too small, and silicon-rich layers were left out of these rules after that was seen. Ten were measured on (001), where the offset depends on the interface's make-up, and all were calculated on (110). Barriers for electrons missed by 0.34 on average, their changes were no better than predicting none, and the gaps weren't scored.", "properties": {"barrier for holes": {"bar": "missed, with values 0.38 eV off on average against a bar of 0.34, though its error in a change is 0.17 where predicting no change has 0.49", "least_change_taken_as_resolved": "0.65 eV"}}, "failed": {"barrier for electrons": "an error in a change of 0.34 eV, against a bar of 0.17 and 0.33 for predicting no change"}}, "limits": "The atoms are at rest and the interfaces abrupt. Each layer is taken as coherent and uniform, whether or not it could be grown so. This method's gaps are mostly too small, by up to about 0.3 eV in cubic III–V compounds, 0.5 in cubic II–VI ones and 0.9 in ZnO, so it can close a narrow gap that is really open. Real interfaces between families mix and dope each other, which is left out. Against the centre of the top levels in cells of 256 atoms, in r²SCAN without spin–orbit coupling, an alloy's valence edge was mostly within 0.04 eV, but up to 0.12 too low in alloys of very unlike anions, whose highest, partly localised level lay up to 0.18 above it. The small cell also mixes the valleys, so the conduction edge can lie 0.3 eV above the cell's lowest level, and is then uncertain by about 0.1. A layer has next to no gap, so its conduction edge is in doubt.", "definition": "A barrier is the step in energy that a carrier meets in passing from the first layer into the second, as the mean of the superlattice's two interfaces. For electrons it is the second layer's conduction edge less the first's, and for holes the first layer's valence edge less the second's.", "barriers_eV": {"HSE06": {"electrons": -0.396, "holes": -0.793}, "HSE06 with spin–orbit coupling": {"electrons": -0.396, "holes": -0.762}}, "alignment_as_calculated": "of no ordinary type, since a layer has next to no gap", "first_layer": {"material": "CdSe0.25Te0.75", "cell": "one special quasirandom structure of 32 atoms", "unstrained_a_by_Vegards_law_A": 6.425, "mean_strain_in_plane_percent": 0.0, "strain_along_growth_axis_percent": -0.02, "mean_tensile_stress_in_plane_GPa": 0.0, "mean_bond_lengths_A": {"Cd–Se": 2.678, "Cd–Te": 2.819}, "band_gap_eV": {"HSE06": 1.383, "HSE06 with spin–orbit coupling": 1.146}, "HSE06_valleys_above_conduction_edge_eV": {"Γ": [0.0], "L": [1.3, 1.29, 1.3, 1.31], "X": [2.0, 2.0, 1.95], "Δ": [2.07, 2.07, 2.03]}, "splitting_of_top_two_valence_bands_from_its_parents_under_this_strain_eV": 0.0, "small_cells_own_highest_level_above_the_valence_edge_eV": 0.022, "structure_before_relaxing": {"cell_A": [[9.086, 0.0, 0.0], [0.0, 12.85, 0.0], [0.0, 0.0, 9.086]], "symbols": ["Cd", "Se", "Cd", "Se", "Cd", "Te", "Cd", "Te", "Cd", "Te", "Cd", "Se", "Cd", "Te", "Cd", "Se", "Cd", "Te", "Cd", "Te", "Cd", "Te", "Cd", "Te", "Cd", "Te", "Cd", "Te", "Cd", "Te", "Cd", "Te"], "positions_A": [[0.0, 0.0, 1.136], [0.0, 1.606, 3.407], [2.272, 3.212, 3.407], [2.272, 4.819, 1.136], [0.0, 0.0, 5.679], [0.0, 1.606, 7.951], [2.272, 3.212, 7.951], [2.272, 4.819, 5.679], [0.0, 6.425, 1.136], [0.0, 8.031, 3.407], [2.272, 9.638, 3.407], [2.272, 11.244, 1.136], [0.0, 6.425, 5.679], [0.0, 8.031, 7.951], [2.272, 9.638, 7.951], [2.272, 11.244, 5.679], [4.543, 0.0, 1.136], [4.543, 1.606, 3.407], [6.815, 3.212, 3.407], [6.815, 4.819, 1.136], [4.543, 0.0, 5.679], [4.543, 1.606, 7.951], [6.815, 3.212, 7.951], [6.815, 4.819, 5.679], [4.543, 6.425, 1.136], [4.543, 8.031, 3.407], [6.815, 9.638, 3.407], [6.815, 11.244, 1.136], [4.543, 6.425, 5.679], [4.543, 8.031, 7.951], [6.815, 9.638, 7.951], [6.815, 11.244, 5.679]]}, "structure_after_relaxing": {"cell_A": [[9.086, 0.0, 0.0], [0.0, 12.85, 0.0], [0.0, 0.0, 9.085]], "symbols": ["Cd", "Se", "Cd", "Se", "Cd", "Te", "Cd", "Te", "Cd", "Te", "Cd", "Se", "Cd", "Te", "Cd", "Se", "Cd", "Te", "Cd", "Te", "Cd", "Te", "Cd", "Te", "Cd", "Te", "Cd", "Te", "Cd", "Te", "Cd", "Te"], "positions_A": [[0.1, 0.005, 1.229], [0.053, 1.575, 3.393], [2.18, 3.202, 3.314], [2.259, 4.794, 1.162], [0.107, 0.027, 5.584], [0.054, 1.566, 7.962], [2.267, 3.295, 8.047], [2.258, 4.781, 5.657], [0.101, 6.363, 1.136], [0.058, 8.062, 3.384], [2.27, 9.812, 3.409], [2.247, 11.263, 1.149], [0.01, 6.453, 5.68], [0.057, 8.066, 7.973], [2.262, 9.83, 7.947], [2.247, 11.27, 5.664], [4.442, -0.086, 1.14], [4.497, 1.586, 3.392], [6.912, 3.07, 3.4], [6.829, 4.792, 1.158], [4.434, -0.06, 5.671], [4.493, 1.576, 7.962], [6.821, 3.155, 7.953], [6.829, 4.783, 5.654], [4.444, 6.344, 1.144], [4.483, 8.06, 3.384], [6.812, 9.614, 3.398], [6.837, 11.284, 1.15], [4.532, 6.43, 5.67], [4.486, 8.063, 7.971], [6.822, 9.641, 7.957], [6.835, 11.285, 5.663]]}}, "second_layer": {"material": "InAs0.1875Sb0.8125", "cell": "one special quasirandom structure of 32 atoms", "unstrained_a_by_Vegards_law_A": 6.444, "mean_strain_in_plane_percent": -0.29, "strain_along_growth_axis_percent": 0.23, "mean_tensile_stress_in_plane_GPa": -0.3, "mean_bond_lengths_A": {"In–As": 2.672, "In–Sb": 2.815}, "band_gap_eV": {"HSE06": 0.194, "HSE06 with spin–orbit coupling": -0.012}, "HSE06_valleys_above_conduction_edge_eV": {"Γ": [0.0], "L": [0.91, 0.91, 0.86, 0.86], "Δ": [1.58, 1.58, 1.53], "X": [1.65, 1.65, 1.58]}, "splitting_of_top_two_valence_bands_from_its_parents_under_this_strain_eV": 0.023, "small_cells_own_highest_level_above_the_valence_edge_eV": 0.002, "structure_before_relaxing": {"cell_A": [[9.086, 0.0, 0.0], [0.0, 12.85, 0.0], [0.0, 0.0, 9.129]], "symbols": ["In", "As", "In", "As", "In", "Sb", "In", "Sb", "In", "As", "In", "Sb", "In", "Sb", "In", "Sb", "In", "Sb", "In", "Sb", "In", "Sb", "In", "Sb", "In", "Sb", "In", "Sb", "In", "Sb", "In", "Sb"], "positions_A": [[0.0, 0.0, 1.141], [0.0, 1.606, 3.424], [2.272, 3.212, 3.424], [2.272, 4.819, 1.141], [0.0, 0.0, 5.706], [0.0, 1.606, 7.988], [2.272, 3.212, 7.988], [2.272, 4.819, 5.706], [0.0, 6.425, 1.141], [0.0, 8.031, 3.424], [2.272, 9.638, 3.424], [2.272, 11.244, 1.141], [0.0, 6.425, 5.706], [0.0, 8.031, 7.988], [2.272, 9.638, 7.988], [2.272, 11.244, 5.706], [4.543, 0.0, 1.141], [4.543, 1.606, 3.424], [6.815, 3.212, 3.424], [6.815, 4.819, 1.141], [4.543, 0.0, 5.706], [4.543, 1.606, 7.988], [6.815, 3.212, 7.988], [6.815, 4.819, 5.706], [4.543, 6.425, 1.141], [4.543, 8.031, 3.424], [6.815, 9.638, 3.424], [6.815, 11.244, 1.141], [4.543, 6.425, 5.706], [4.543, 8.031, 7.988], [6.815, 9.638, 7.988], [6.815, 11.244, 5.706]]}, "structure_after_relaxing": {"cell_A": [[9.086, 0.0, 0.0], [0.0, 12.85, 0.0], [0.0, 0.0, 9.134]], "symbols": ["In", "As", "In", "As", "In", "Sb", "In", "Sb", "In", "As", "In", "Sb", "In", "Sb", "In", "Sb", "In", "Sb", "In", "Sb", "In", "Sb", "In", "Sb", "In", "Sb", "In", "Sb", "In", "Sb", "In", "Sb"], "positions_A": [[0.001, 0.089, 1.238], [0.025, 1.636, 3.408], [2.182, 3.22, 3.338], [2.229, 4.817, 1.184], [0.016, 0.111, 5.608], [0.018, 1.624, 8.006], [2.248, 3.325, 8.097], [2.237, 4.809, 5.683], [0.087, 6.423, 1.232], [0.017, 7.997, 3.401], [2.176, 9.554, 3.424], [2.236, 11.241, 1.177], [0.008, 6.509, 5.609], [0.016, 7.995, 8.007], [2.253, 9.667, 7.99], [2.237, 11.242, 5.669], [4.545, -0.024, 1.159], [4.528, 1.636, 3.409], [6.913, 3.134, 3.418], [6.84, 4.822, 1.177], [4.532, 0.002, 5.69], [4.52, 1.632, 8.008], [6.83, 3.242, 7.995], [6.852, 4.816, 5.671], [4.44, 6.318, 1.165], [4.53, 8.006, 3.407], [6.914, 9.532, 3.409], [6.854, 11.239, 1.177], [4.54, 6.401, 5.695], [4.527, 8.001, 8.015], [6.834, 9.642, 8.003], [6.853, 11.241, 5.671]]}}, "superlattice_before_relaxing": {"cell_A": [[9.086, 0.0, 0.0], [0.0, 12.85, 0.0], [0.0, 0.0, 36.437]], "symbols": ["Cd", "Se", "Cd", "Se", "Cd", "Te", "Cd", "Te", "Cd", "Te", "Cd", "Se", "Cd", "Te", "Cd", "Se", "Cd", "Te", "Cd", "Te", "Cd", "Te", "Cd", "Te", "Cd", "Te", "Cd", "Te", "Cd", "Te", "Cd", "Te", "Cd", "Se", "Cd", "Se", "Cd", "Te", "Cd", "Te", "Cd", "Te", "Cd", "Se", "Cd", "Te", "Cd", "Se", "Cd", "Te", "Cd", "Te", "Cd", "Te", "Cd", "Te", "Cd", "Te", "Cd", "Te", "Cd", "Te", "Cd", "Te", "In", "As", "In", "As", "In", "Sb", "In", "Sb", "In", "As", "In", "Sb", "In", "Sb", "In", "Sb", "In", "Sb", "In", "Sb", "In", "Sb", "In", "Sb", "In", "Sb", "In", "Sb", "In", "Sb", "In", "Sb", "In", "As", "In", "As", "In", "Sb", "In", "Sb", "In", "As", "In", "Sb", "In", "Sb", "In", "Sb", "In", "Sb", "In", "Sb", "In", "Sb", "In", "Sb", "In", "Sb", "In", "Sb", "In", "Sb", "In", "Sb"], "positions_A": [[0.1, 0.005, 1.229], [0.053, 1.575, 3.393], [2.18, 3.202, 3.314], [2.259, 4.794, 1.162], [0.107, 0.027, 5.584], [0.054, 1.566, 7.962], [2.267, 3.295, 8.047], [2.258, 4.781, 5.657], [0.101, 6.363, 1.136], [0.058, 8.062, 3.384], [2.27, 9.812, 3.409], [2.247, 11.263, 1.149], [0.01, 6.453, 5.68], [0.057, 8.066, 7.973], [2.262, 9.83, 7.947], [2.247, 11.27, 5.664], [4.442, 12.764, 1.14], [4.497, 1.586, 3.392], [6.912, 3.07, 3.4], [6.829, 4.792, 1.158], [4.434, 12.79, 5.671], [4.493, 1.576, 7.962], [6.821, 3.155, 7.953], [6.829, 4.783, 5.654], [4.444, 6.344, 1.144], [4.483, 8.06, 3.384], [6.812, 9.614, 3.398], [6.837, 11.284, 1.15], [4.532, 6.43, 5.67], [4.486, 8.063, 7.971], [6.822, 9.641, 7.957], [6.835, 11.285, 5.663], [0.1, 0.005, 10.314], [0.053, 1.575, 12.477], [2.18, 3.202, 12.399], [2.259, 4.794, 10.246], [0.107, 0.027, 14.669], [0.054, 1.566, 17.047], [2.267, 3.295, 17.132], [2.258, 4.781, 14.742], [0.101, 6.363, 10.22], [0.058, 8.062, 12.469], [2.27, 9.812, 12.494], [2.247, 11.263, 10.234], [0.01, 6.453, 14.765], [0.057, 8.066, 17.058], [2.262, 9.83, 17.032], [2.247, 11.27, 14.749], [4.442, 12.764, 10.225], [4.497, 1.586, 12.477], [6.912, 3.07, 12.485], [6.829, 4.792, 10.242], [4.434, 12.79, 14.756], [4.493, 1.576, 17.047], [6.821, 3.155, 17.038], [6.829, 4.783, 14.739], [4.444, 6.344, 10.229], [4.483, 8.06, 12.469], [6.812, 9.614, 12.483], [6.837, 11.284, 10.234], [4.532, 6.43, 14.755], [4.486, 8.063, 17.056], [6.822, 9.641, 17.042], [6.835, 11.285, 14.748], [0.001, 0.089, 19.408], [0.025, 1.636, 21.577], [2.182, 3.22, 21.507], [2.229, 4.817, 19.354], [0.016, 0.111, 23.778], [0.018, 1.624, 26.175], [2.248, 3.325, 26.266], [2.237, 4.809, 23.853], [0.087, 6.423, 19.401], [0.017, 7.997, 21.571], [2.176, 9.554, 21.594], [2.236, 11.241, 19.347], [0.008, 6.509, 23.779], [0.016, 7.995, 26.177], [2.253, 9.667, 26.16], [2.237, 11.242, 23.839], [4.545, 12.826, 19.329], [4.528, 1.636, 21.579], [6.913, 3.134, 21.588], [6.84, 4.822, 19.346], [4.532, 0.002, 23.86], [4.52, 1.632, 26.178], [6.83, 3.242, 26.165], [6.852, 4.816, 23.841], [4.44, 6.318, 19.334], [4.53, 8.006, 21.577], [6.914, 9.532, 21.579], [6.854, 11.239, 19.346], [4.54, 6.401, 23.865], [4.527, 8.001, 26.185], [6.834, 9.642, 26.173], [6.853, 11.241, 23.84], [0.001, 0.089, 28.542], [0.025, 1.636, 30.711], [2.182, 3.22, 30.641], [2.229, 4.817, 28.487], [0.016, 0.111, 32.912], [0.018, 1.624, 35.309], [2.248, 3.325, 35.4], [2.237, 4.809, 32.987], [0.087, 6.423, 28.535], [0.017, 7.997, 30.704], [2.176, 9.554, 30.727], [2.236, 11.241, 28.481], [0.008, 6.509, 32.913], [0.016, 7.995, 35.31], [2.253, 9.667, 35.293], [2.237, 11.242, 32.973], [4.545, 12.826, 28.463], [4.528, 1.636, 30.712], [6.913, 3.134, 30.721], [6.84, 4.822, 28.48], [4.532, 0.002, 32.994], [4.52, 1.632, 35.312], [6.83, 3.242, 35.298], [6.852, 4.816, 32.975], [4.44, 6.318, 28.468], [4.53, 8.006, 30.711], [6.914, 9.532, 30.713], [6.854, 11.239, 28.48], [4.54, 6.401, 32.998], [4.527, 8.001, 35.318], [6.834, 9.642, 35.306], [6.853, 11.241, 32.974]]}, "superlattice_after_relaxing": {"cell_A": [[9.086, 0.0, 0.0], [0.0, 12.85, 0.0], [0.0, 0.0, 36.437]], "symbols": ["Cd", "Se", "Cd", "Se", "Cd", "Te", "Cd", "Te", "Cd", "Te", "Cd", "Se", "Cd", "Te", "Cd", "Se", "Cd", "Te", "Cd", "Te", "Cd", "Te", "Cd", "Te", "Cd", "Te", "Cd", "Te", "Cd", "Te", "Cd", "Te", "Cd", "Se", "Cd", "Se", "Cd", "Te", "Cd", "Te", "Cd", "Te", "Cd", "Se", "Cd", "Te", "Cd", "Se", "Cd", "Te", "Cd", "Te", "Cd", "Te", "Cd", "Te", "Cd", "Te", "Cd", "Te", "Cd", "Te", "Cd", "Te", "In", "As", "In", "As", "In", "Sb", "In", "Sb", "In", "As", "In", "Sb", "In", "Sb", "In", "Sb", "In", "Sb", "In", "Sb", "In", "Sb", "In", "Sb", "In", "Sb", "In", "Sb", "In", "Sb", "In", "Sb", "In", "As", "In", "As", "In", "Sb", "In", "Sb", "In", "As", "In", "Sb", "In", "Sb", "In", "Sb", "In", "Sb", "In", "Sb", "In", "Sb", "In", "Sb", "In", "Sb", "In", "Sb", "In", "Sb", "In", "Sb"], "positions_A": [[0.103, -0.016, 1.138], [0.06, 1.462, 3.388], [2.182, 3.094, 3.288], [2.261, 4.701, 1.113], [0.101, -0.067, 5.59], [0.048, 1.479, 7.96], [2.262, 3.211, 8.033], [2.252, 4.683, 5.63], [0.1, 6.313, 1.04], [0.06, 7.952, 3.361], [2.269, 9.704, 3.436], [2.252, 11.195, 1.183], [0.007, 6.361, 5.673], [0.053, 7.962, 7.975], [2.258, 9.724, 7.934], [2.243, 11.178, 5.669], [4.428, 12.77, 1.035], [4.492, 1.472, 3.389], [6.914, 2.933, 3.41], [6.82, 4.731, 1.21], [4.435, 12.693, 5.68], [4.49, 1.487, 7.966], [6.817, 3.068, 7.941], [6.827, 4.686, 5.636], [4.435, 6.316, 1.085], [4.477, 7.955, 3.398], [6.811, 9.497, 3.383], [6.823, 11.235, 1.157], [4.529, 6.328, 5.683], [4.487, 7.964, 7.978], [6.822, 9.544, 7.946], [6.834, 11.182, 5.644], [0.095, -0.088, 10.308], [0.057, 1.474, 12.48], [2.181, 3.108, 12.4], [2.254, 4.7, 10.245], [0.095, -0.07, 14.681], [0.046, 1.552, 17.036], [2.25, 3.331, 17.275], [2.261, 4.656, 14.764], [0.096, 6.277, 10.239], [0.056, 7.961, 12.505], [2.268, 9.714, 12.441], [2.244, 11.173, 10.202], [0.008, 6.313, 14.786], [0.044, 7.964, 17.075], [2.257, 9.743, 16.928], [2.248, 11.192, 14.672], [4.443, 12.673, 10.232], [4.495, 1.487, 12.491], [6.915, 2.955, 12.445], [6.826, 4.703, 10.228], [4.436, 12.712, 14.794], [4.49, 1.557, 17.076], [6.823, 3.178, 17.079], [6.822, 4.67, 14.69], [4.442, 6.25, 10.24], [4.481, 7.966, 12.48], [6.812, 9.519, 12.481], [6.835, 11.186, 10.228], [4.531, 6.304, 14.745], [4.5, 7.962, 17.042], [6.827, 9.608, 17.096], [6.827, 11.191, 14.752], [0.011, 0.106, 19.507], [0.021, 1.748, 21.59], [2.186, 3.326, 21.536], [2.223, 4.894, 19.389], [0.019, 0.206, 23.78], [0.024, 1.719, 26.177], [2.252, 3.418, 26.279], [2.243, 4.908, 23.878], [0.077, 6.456, 19.52], [0.014, 8.112, 21.602], [2.177, 9.667, 21.555], [2.227, 11.272, 19.256], [0.011, 6.603, 23.793], [0.02, 8.102, 26.177], [2.255, 9.777, 26.172], [2.239, 11.334, 23.83], [4.543, 12.809, 19.445], [4.535, 1.746, 21.585], [6.914, 3.264, 21.579], [6.85, 4.861, 19.282], [4.531, 0.102, 23.858], [4.521, 1.727, 26.174], [6.833, 3.333, 26.179], [6.852, 4.914, 23.857], [4.451, 6.335, 19.43], [4.54, 8.126, 21.58], [6.92, 9.663, 21.584], [6.869, 11.28, 19.307], [4.542, 6.507, 23.861], [4.527, 8.107, 26.183], [6.835, 9.741, 26.185], [6.852, 11.344, 23.859], [0.005, 0.187, 28.544], [0.023, 1.746, 30.705], [2.188, 3.322, 30.638], [2.233, 4.917, 28.487], [0.019, 0.221, 32.898], [0.026, 1.629, 35.335], [2.257, 3.294, 35.244], [2.236, 4.937, 32.961], [0.088, 6.519, 28.522], [0.02, 8.099, 30.682], [2.182, 9.651, 30.773], [2.24, 11.337, 28.512], [0.012, 6.647, 32.901], [0.024, 8.061, 35.321], [2.255, 9.736, 35.349], [2.234, 11.342, 33.031], [4.547, 12.926, 28.455], [4.534, 1.74, 30.697], [6.913, 3.255, 30.752], [6.841, 4.921, 28.491], [4.535, 0.093, 32.962], [4.517, 1.642, 35.304], [6.828, 3.218, 35.245], [6.859, 4.933, 33.019], [4.44, 6.42, 28.462], [4.536, 8.101, 30.709], [6.917, 9.63, 30.715], [6.855, 11.341, 28.487], [4.54, 6.527, 33.016], [4.519, 8.074, 35.363], [6.829, 9.661, 35.233], [6.86, 11.343, 32.966]]}, "run_times": ["r²SCAN+rVV10 relaxation of a strained layer in VASP, 2 runs (32 atoms): 2,127 to 2,279 s each on 16 vCPUs (AMD EPYC).", "r²SCAN and HSE06 levels of a strained layer in VASP, 2 runs (32 atoms): 2,922 to 2,949 s each on 16 vCPUs (AMD EPYC).", "r²SCAN levels of a strained layer, without and with spin–orbit coupling, in VASP, 2 runs (32 atoms): 1,254 to 1,901 s each on 16 vCPUs (AMD EPYC).", "r²SCAN relaxation of the superlattice in VASP (128 atoms): 4,943 s on 60 vCPUs (AMD EPYC)."]}